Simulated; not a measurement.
{"formula": "Y2Ir2Al", "space_group": "Immm", "property": "Mössbauer parameters", "of": {"nucleus": "193Ir"}, "method": {"name": "r²SCAN", "program": "dft", "known_error": "These runs use's own PAW data, which differ from the ground state's."}, "notes": ["Spin–orbit coupling is left out, which can move the gradients at and beside Ir. In our tests it moved some heavy elements' by next to nothing, and Bi's in Bi₂Se₃ by over half."], "values": {"sites": {"Ir": {"isomer_shift_mm_per_s": 1.4, "quadrupole_splitting_mm_per_s": -6.43, "Vzz_1e21_V_per_m2": -39.0, "asymmetry": 0.65, "Vzz_axis": "along b (towards a neighbouring Ir)"}}}, "structure": {"cell": {"a": 4.08, "b": 5.816, "c": 8.497}, "sites": [["Y", "4i", 0, 0, 0.3021], ["Ir", "4g", 0, 0.2582, 0], ["Al", "2b", 0, 0.5, 0.5]], "relaxed_in": "r²SCAN", "starting_structure": "a calculated one, made by putting other elements into a structure from the Materials Project or the Crystallography Open Database and relaxing it with the learned potential PET-OMat"}, "ground_state": {"method": "r²SCAN", "program": "dft", "energy_above_hull_meV_per_atom": 0, "magnetic_order": "none"}, "notes_on_the_results": {"notes": ["The parameters are for atoms at rest. Velocities are for the γ ray of 73 keV. The splitting has the sign of eQVzz, for the ground level's tabulated quadrupole moment Q of +751 mb (Stone, IAEA, INDC(NDS)-0833, 2021).", "By Löwdin's projections in the DFT code, Ir's d orbitals hold 8.18 electrons, and dxy + dx²−y² − (dxz + dyz)/2 − dz² is +0.11, with z along the axis of Vzz. These counts move charge from anions to cations, so they compare only between sites with like neighbours, and to about 0.03 electron. A positive imbalance makes Vzz more positive, but uneven p orbitals, which aren't counted, often outweigh it.", "The isomer shift is against Ir metal, from the density at the nucleus by a straight line that is fitted to the measured shifts of 7 sites. So few sites make the known error itself unsure, and five of them are complex ions, which we calculated in salts of our own choice."]}, "run_times": {"this_property": ["r²SCAN single point with electric field gradients (5 atoms, 4,000 k-points): 53 s on 4 vCPUs (Intel Xeon).", "r²SCAN single point with electric field gradients on a coarser k-mesh as a check (5 atoms, 1,944 k-points): 43 s on 4 vCPUs (Intel Xeon).", "r²SCAN single point (5 atoms, 864 k-points): 16 s on 4 vCPUs (AMD EPYC).", "Together these used 7.5 vCPU-minutes."]}}